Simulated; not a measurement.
{"formula": "Na3PuI6", "space_group": "C2", "property": "orbital make-up of the electronic states", "method": {"name": "r²SCAN+U (U = 1 eV on Pu), with Löwdin's projections of the states", "program": "dft", "known_error": "We haven't tested it with a U on an f shell, and without a U another choice of orbitals often changes a share by 10 to 60% of itself, and typically moves a centre by 0.1 eV, or by 0.3 for an early metal's d and 0.7 for a metal's p."}, "notes": ["The DFT code projects the states on free atoms' orbitals, made orthogonal by Löwdin's method, and our own script averages over energy, so counts and shares are approximate.", "A shell's centre is the mean energy of the middle 80% of its filled states, over all its element's atoms, and its marks are the means around their 10% and 90% points. Its count includes its share of the bonds, so a formally empty shell has one too.", "Energies are from the valence-band top, and states are counted down to −12 eV, or −17 for Pu 6d and I 5p. A shell may have gaps between its marks, so its centre is a mean and needn't be a level. Weight in a distant band can pull a mark far out, and the centre too.", "The U lowers the filled states of the shell that it acts on and raises the empty ones, so these figures depend on its size.", "In reality the 5f states of Pu are much changed by spin–orbit coupling and by correlation, which are left out, so their figures are only a rough guide.", "The shares of the highest filled and the lowest empty state are means over any states that are degenerate with them. Those within 0.3 eV can differ, since a flatter band nearby can outweigh that state.", "The rest of the states lies in shells that aren't named, such as most elements' outer s, or in no orbital, as between the atoms. Most metals' empty p shells aren't projected on, so their neighbours' counts and shares take in part of that weight.", "The d shell of Pu is wide enough to take in part of the neighbours' states, so its weight in the filled states can be too high.", "These states are calculated without spin–orbit coupling, which would split I 5p.", "The remaining notes are on the crystal's structure and ground state.", "r²SCAN+U can choose the wrong magnetic order, or give one to a crystal that really has none."], "caution": "The crystal's structure or ground state is in some doubt; see the notes after the results.", "structure": {"cell": {"a": 7.931, "b": 13.654, "c": 7.897, "beta": 109.85}, "sites": [["Na", "2a", 0, 0, 0], ["Na", "2a", 0, 0.3341, 0], ["Na", "2b", 0, 0.8356, 0.5], ["Pu", "2a", 0, 0.6656, 0], ["I", "4c", 0.2394, 0.8281, 0.2452], ["I", "4c", 0.2413, 0.6688, 0.7603], ["I", "4c", 0.2454, 0.5032, 0.2409]], "relaxed_in": "r²SCAN+U (U = 1 eV on Pu)", "starting_structure": "a calculated one, made by putting other elements into a structure from the Materials Project or the Crystallography Open Database and relaxing it with the learned potential PET-OMat"}, "values": {"filled_shells": {"Pu 6d": {"electrons_per_atom": 2.0, "centre_eV": null, "lower_mark_eV": null, "upper_mark_eV": -1.3}, "Pu 5f": {"electrons_per_atom": 5.3, "centre_eV": -0.76, "lower_mark_eV": -1.7, "upper_mark_eV": -0.2}, "I 5p": {"electrons_per_atom": 5.5, "centre_eV": -1.33, "lower_mark_eV": -2.3, "upper_mark_eV": -0.6}}, "shares_within_0.3_eV_of_the_valence_band_top_percent": {"Pu 5f": 67, "I 5p": 32, "the rest": 1}, "shares_within_0.3_eV_of_the_conduction_band_bottom_percent": {"Pu 5f": 91, "I 5p": 8, "the rest": 1}, "shares_of_the_highest_filled_state_percent": {"I 5p": 79, "Pu 5f": 20, "the rest": 1}, "shares_of_the_lowest_empty_state_percent": {"Pu 5f": 93, "I 5p": 5, "the rest": 1}, "other_spins_edge_below_the_valence_band_top_eV": 0.4, "other_spins_edge_above_the_conduction_band_bottom_eV": 1.76, "top_and_bottom_have_opposite_spins": false}, "ground_state": {"method": "r²SCAN+U", "program": "dft", "energy_above_hull_meV_per_atom": 3, "magnetic_order": "ferromagnetic", "kind_of_order_is_decided_in_this_method": false}, "notes_on_the_results": {"notes": ["Part of Pu 6d lies far down, among the s bands, which pull its lower mark down to −11.5 eV, and can pull its centre too, which comes out at −3.35 eV, so neither is given as a value.", "The remaining notes are on the crystal's structure and ground state.", "The ground state's moments on plutonium are the spins alone, without the orbital moments that spin–orbit coupling brings. The real moments on plutonium, and their order, may be quite different, or they may vanish.", "The magnetic order is undecided, since the lowest states are too close to rank with confidence. The spins lie 7.9 Å or more apart and hardly couple, so they would be paramagnetic at all but the lowest temperatures.", "The gap depends on the order: in r²SCAN+U and on the same k-points, another state, with opposed spins and no net moment, has a gap that is 0.12 eV wider.", "The electrons with a U may settle in several states, and this is the lowest that a search found in this cell."]}, "run_times": {"this_property": ["r²SCAN+U single point with density of states (10 atoms, 4×4×4 k-mesh, 648-point k-mesh for the density of states, spin-polarised): 6.3 min on 16 vCPUs (Intel Xeon)."]}}